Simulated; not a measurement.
{"formula": "Zn2Sn2AsP3", "space_group": "C2", "property": "point defect", "of": {"defect": "C on P's site", "site": ["P", "2b", 0, 0.7797, 0.5]}, "method": {"name": "HSE06 supercell at one k-point, with the atoms held where r²SCAN left them after a search in PBEsol, and corrected for its size", "program": "VASP 6.6.1, with our DFT code for the band gap and the permittivities, and pydefect 0.10.1 for the correction"}, "notes": ["Charges from +1 to −1 were calculated, in a supercell of 48 atoms whose images lie 10.7 Å apart. There, at one mean-value k-point, away from Γ, VASP relaxed eleven defect structures with PBEsol, and then, with r²SCAN, the best at each charge that the defect held. A relaxation stops, often at its first step in the second functional, once it is predicted to gain under 4 meV more in the first or 8 meV in the second, and that gain is counted. One that runs out of steps may have up to 50 meV left. The size correction (after Kumagai and Oba) uses a static permittivity of 13.2 to 13.7 by axis. Of two sites it is on the one that is lowest at a charge of −1, by 0.07 eV in PBEsol. Its other charges were started only there, and on another site its levels may differ.", "Only the nearest neighbours are listed, so longer bonds may be left out.", "A shallow level's depth isn't the hybrid's own, since the model takes its mass and permittivity from the study in r²SCAN."], "caution": "Some of these results are doubtful; see the notes after them.", "structure": {"cell": {"a": 12.781, "b": 5.695, "c": 5.71, "beta": 116.55}, "sites": [["Zn", "4c", 0.1293, 0, 0.8695], ["Sn", "4c", 0.1256, 0.512, 0.379], ["As", "2a", 0, 0.229, 0], ["P", "2b", 0, 0.7797, 0.5], ["P", "4c", 0.2501, 0.2582, 0.7693]], "relaxed_in": "r²SCAN", "starting_structure": "a calculated one from the Open Quantum Materials Database"}, "values": {"host_band_gap_eV": 1.39, "stable_charges": [0, -1], "transition_levels": [{"charges": "0/-1", "above_valence_band_eV": 0.02, "below_conduction_band_eV": 1.37, "kind": "shallow acceptor"}]}, "ground_state": {"method": "r²SCAN", "program": "our DFT code", "energy_above_hull_meV_per_atom": 3, "magnetic_order": "none"}, "notes_on_the_results": {"notes": ["VASP then ran HSE06 on two of the defect's structures and on the perfect cell, with the atoms held. Those are the states that were stable in r²SCAN or might become so, and the hybrid hasn't tested any other charge. The valence-band top is the perfect cell's highest level, moved by r²SCAN's step from its k-point to the true top, and the gap of 1.4 eV is HSE06's by our DFT code. These values leave out spin–orbit coupling, which narrows the ground state's gap by 0.04 eV.", "As the Fermi level rises through the gap, the defect's charge goes from 0 to −1. (0/−1) is shallow: no deeper state of its hole was found, and a hydrogen-like model with a calculated band mass of 0.31 free-electron masses binds it by roughly 0.023 eV. No positive state was found to be stable in the gap.", "Counting from the valence-band top, the study from r²SCAN's energies, in the same gap, has (0/−1) shallow, about 0.023 eV from the valence-band top by a hydrogen-like model.", "At a charge of −1, it has 2 Zn at 2.05 Å and 2 Sn at 2.18 Å, where P had 2 Zn at 2.37 Å and 2 Sn at 2.52 Å.", "In HSE06 some of the charge is in a band at a charge of 0, so that state is left out.", "These further numbers aren't settled. A state at a charge of 0 isn't counted, since some of the charge is in a band. If it is counted, then by HSE06's own states, at 0 and −1, (0/−1) lies 0.14 eV above the valence-band top. The energy of so spread a hole depends on the cell. At its one k-point, the perfect crystal's highest filled level lies 0.16 eV below the valence-band top, and the hole gains up to 0.12 eV by exchange with itself.", "The remaining notes are on the crystal's structure and ground state.", "At its size, the gap in r²SCAN is typically 20 to 40% too narrow, by our tests, and can be under half the real one."], "on_the_method": {"known_error": "Only two deep acceptors' levels were checked, which were 0.06 and 0.13 eV deeper than measured."}}, "run_times": {"this_property": ["Our DFT code, r²SCAN single point (8 atoms, 48 k-points): 13 s on 4 vCPUs (Intel Xeon Platinum 8488C).", "Our DFT code, HSE06 single point with band energies (8 atoms, 75 k-points, bands at 3 k-points): 86 s on 16 vCPUs (Intel Xeon).", "Our DFT code, r²SCAN single point with band energies (8 atoms, 5×5×5 k-mesh, bands at 4 k-points): 14 s on 4 vCPUs (Intel Xeon).", "Our DFT code, r²SCAN DFPT Γ-point phonons, permittivity and Born charges with their ground state (8 atoms, 128 k-points, 9×9×9 k-mesh for the density and further k-points of its own for the field's response): 2.2 min on 16 vCPUs (AMD EPYC).", "pydefect, finite-size charge corrections, 11 runs: 2 to 3 s each on 4 vCPUs, summing to 25 s.", "Its runs, timed or not, include those on the perfect crystal, and the semilocal search for the defect's structures."]}}